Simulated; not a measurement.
{"formula": "ZnAl2O4", "space_group": "Fd-3m", "property": "the optical frequencies, with the atoms that move in each", "method": {"name": "lattice dynamics at Γ, starting from the crystal as relaxed in optB86b-vdW", "program": "VASP 6.6.1", "run_in": "optB86b-vdW", "as_run": ["VASP calculated the vibrations at Γ from displacements in optB86b-vdW, for the relaxed crystal."], "in_general": "The harmonic frequencies at the zone centre of the primitive cell are calculated in the ground state's own method and magnetic order, for a metal or an insulator. They leave out the longitudinal shift, anharmonicity and the rest of the zone, so they can't show that a crystal is stable. Against 15 or more crystals' measurements, r²SCAN's and HSE06's highest frequency was typically 2 or 3% off, more if soft. Our DFT code gives the force constants, or VASP the forces on displaced atoms, from which our own scripts take them. The scripts impose the crystal's symmetry and the acoustic sum rule, and find the modes."}, "notes": ["VASP calculated the vibrations at Γ from displacements in optB86b-vdW, for the relaxed crystal."], "values": {"lowest_optical_vibration_at_Γ_in_cm⁻¹": 188, "highest_vibration_at_Γ_without_the_longitudinal_shift_in_cm⁻¹": 752}, "structure": {"origin_choice": 2, "cell": {"a": 8.127}, "sites": [["Zn", "8a", 0.125, 0.125, 0.125], ["Al", "16d", 0.5, 0.5, 0.5], ["O", "32e", 0.2641, 0.2641, 0.2641]], "relaxed_in": "optB86b-vdW", "starting_structure": "a measured one from the Crystallography Open Database"}, "notes_on_the_results": {"notes": ["Optical vibrations at Γ in cm⁻¹, each with the element that has the largest share of its kinetic energy: 188 (×3, 94% Zn), 212 (×3, 56% Zn), 246 (×3, 79% Al), 355 (×3, 100% O), 385 (×2, 99% Al), 412 (×2, 100% O), 462 (×3, 79% O), 473 (×3, 61% Al), 492 (×3, 95% O), 532 (×3, 52% O), 586 (×2, 99% O), 637 (×3, 99% O), 641 (×3, 55% O), 653 (99% Al), 744 (99% O), 752 (100% O). In a polar crystal these are the transverse frequencies.", "Each element's frequency in cm⁻¹, if one of its atoms moved in every primitive cell, all in step, with the other atoms held, as a root mean square over sites and directions: Zn 219, Al 444 and O 514. The root mean square of all the frequencies at Γ, with the three acoustic ones as zero, is 463 cm⁻¹."]}, "run_times": {"this_calculation": ["VASP, optB86b-vdW forces in one displaced cell for Γ phonons, 4 runs (14 atoms, 4×4×4 k-mesh): 70 to 97 s each on 16 vCPUs, summing to 5.5 min."]}}